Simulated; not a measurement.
{"material": "amorphous SiO₂/largely crystalline HfO₂ with an oxide layer of 75% Ba and 25% Lu", "family": "dipole layers between amorphous silica and largely crystalline hafnia", "design": {"dopant": "Ba", "codopant": "Lu", "share": 25}, "added_cations_1e14_per_cm2": {"Ba": 5.44, "Lu": 1.81}, "method": "Learned potentials made this structure. NEP89 quenched the two films, and PET-MAD relaxed them, and then, with every mass set to 25 u, melted the middle of the stack at 5000 K, held it at 3200 K for 4.5 ps, cooled it to 1400 K in 9 ps and then to 100 K, and relaxed it. r²SCAN at 500 eV (PAW, Γ point, dipole correction) then relaxed it for up to 12 steps, towards 0.12 eV/Å. Atoms tagged 0 stayed where the potentials put them, and those tagged 2 moved as one body. The undoped stacks' and crystalline oxides' values were calculated beforehand in the DFT code, with the same PAW files. A threshold shift is the vacuum step of a blank, which is the same stack with a layer of HfO₂, less this stack's.", "check_against_measurements": "This method missed its check: for six elements, differences between mean shifts were 0.32 V off, where 0.25 was allowed and predicting no change gives 0.44. That supports a large change's direction, and not its size. The other quantities are unchecked. No measured shift was compared for Ba. No measured shift was compared for Lu.", "limits": "There is no silicon channel, gate metal or fixed charge, and the layer was put at the interface by hand. The potentials have no explicit long-range electrostatics. PET-MAD's energies favour large dipoles more than r²SCAN's do, so it probably exaggerates differences between layers. The slab's free faces can set its gap. The melt's height is fixed by an assumed volume for each oxide, which the added thickness mostly repeats.", "note": "This is one small glass. Its step scatters from glass to glass by 0.6 to 1.2 V, depending on the layer, so only the mean of many is a prediction. A state's shares are as the DFT code divides it among the atoms, and another division would give other shares.", "zero_of_the_shifts": "The blank only adds HfO₂ to HfO₂, which should shift nothing, yet its vacuum step lies 0.26 ± 0.05 V from that of the stack with no layer, for an unknown cause. So the zero of these shifts is unsure by about that much, and those from the blank were mostly more negative than the measured ones.", "threshold_shift_of_all_cells_V": {"mean": -1.091, "standard_error": 0.083, "cells": 128, "mean_from_the_stack_with_no_layer": -0.827}, "r2SCAN": {"vacuum_step_hafnia_less_silica_eV": -1.817, "slab_gap_eV": 3.455, "highest_filled_state_shares": {"O": 0.94, "Si": 0.04, "Hf": 0.0, "Ba": 0.01, "Lu": 0.0}, "lowest_empty_state_shares": {"O": 0.41, "Si": 0.0, "Hf": 0.59, "Ba": 0.0, "Lu": 0.0}, "threshold_shift_V": 0.541, "largest_force_left_eV_per_angstrom": 0.077, "dopants": {"Ba": {"effective_coordination_number": 5.11, "oxygen_bond_angstrom": 2.66, "share_of_its_oxygens_on_Si": 0.56, "share_of_its_oxygens_on_Hf": 0.6}, "Lu": {"effective_coordination_number": 5.39, "oxygen_bond_angstrom": 2.201, "share_of_its_oxygens_on_Si": 0.3, "share_of_its_oxygens_on_Hf": 0.7}}, "Si_O_Si_bridges": 41, "oxygens_on_one_Si": 14, "O_O_bonds": 0}, "structure_from_the_learned_potentials": {"cell_angstrom": [10.5, 10.5, 30.0], "elements": "O O O O O O Si O Si Si Si O O O O O Si Si Si O O O O O O Si Si Si O O O Si O O O O Si O O O O Si O O O O Si Si O O Si Si O O Si O O O O O Si Si Si Si O O O Si O O O Si O O Hf O O Hf Hf Hf O O O Hf O O O O Hf O O O Hf O O Hf O O O O Hf O Hf O O Hf O O O O O O Hf Hf Hf O Hf Hf O O O Hf Hf O Hf O O O Hf O Hf O O O O O O O O Hf Hf O O Hf Ba O Ba O Ba Ba O O O O Lu Ba Lu O Ba O O", "tags": "01000110010010111010110110011101111010000110111101110000110000011010101022221112112112212212212122211122122221112211111112221112121121212122221111111111111111111", "positions_angstrom": [[2.609, 7.785, 8.477], [4.284, 5.99, 13.787], [5.663, 5.964, 8.694], [4.306, 8.141, 6.529], [8.296, 1.01, 6.366], [7.964, 7.003, 12.748], [1.472, 0.631, 16.932], [8.242, 5.737, 7.689], [5.286, 4.387, 8.628], [7.614, 3.486, 10.536], [10.488, 8.053, 6.643], [6.395, 3.799, 7.619], [3.11, 2.725, 11.742], [2.153, 3.563, 5.909], [6.059, 3.722, 9.969], [1.268, 9.81, 9.626], [2.213, 4.111, 11.751], [8.825, 5.439, 6.203], [1.266, 8.163, 9.352], [3.838, 4.085, 7.966], [4.773, 1.101, 10.519], [3.262, 5.345, 11.43], [0.274, 1.742, 6.199], [5.678, 6.443, 11.634], [3.82, 9.086, 14.466], [6.728, 1.001, 6.696], [0.624, 3.317, 6.443], [5.856, 1.919, 14.722], [7.743, 6.832, 10.008], [9.516, 0.063, 10.918], [6.477, 1.127, 8.324], [5.716, 0.258, 9.493], [1.478, 4.295, 13.163], [6.889, 10.142, 10.462], [5.083, 1.679, 13.242], [6.797, 8.0, 7.713], [0.183, 3.389, 9.549], [1.538, 8.068, 6.125], [9.853, 0.628, 8.393], [2.889, 5.972, 6.454], [6.051, 10.086, 6.272], [3.005, 9.151, 13.031], [0.667, 1.914, 10.06], [4.785, 4.361, 5.549], [3.656, 7.977, 12.093], [1.068, 4.287, 10.572], [4.061, 1.43, 11.963], [0.119, 0.417, 9.778], [9.567, 6.902, 5.905], [9.038, 3.603, 9.694], [7.995, 0.415, 11.4], [7.29, 6.313, 11.475], [9.976, 4.324, 5.873], [4.895, 9.647, 8.594], [7.15, 6.618, 8.506], [6.222, 2.207, 5.712], [3.195, 0.1, 12.326], [1.042, 7.422, 10.707], [7.487, 4.775, 5.44], [0.604, 3.731, 7.998], [3.409, 4.463, 6.432], [5.507, 8.925, 7.275], [6.265, 3.812, 5.998], [4.161, 6.417, 12.25], [1.522, 8.861, 13.588], [0.049, 7.833, 8.295], [7.704, 2.034, 11.241], [2.859, 7.511, 6.894], [7.706, 4.706, 11.644], [9.984, 9.557, 6.294], [7.918, 0.018, 12.94], [9.77, 0.587, 6.787], [8.854, 3.64, 22.546], [1.861, 8.891, 22.553], [7.104, 10.304, 23.031], [3.604, 1.245, 24.56], [1.399, 6.843, 15.618], [2.144, 3.689, 19.64], [1.715, 6.563, 20.688], [5.356, 2.392, 24.134], [5.957, 3.371, 18.532], [5.537, 0.506, 18.695], [3.609, 8.936, 24.511], [2.226, 8.587, 15.657], [9.15, 4.584, 18.542], [1.857, 6.169, 22.743], [7.107, 6.495, 24.555], [0.375, 7.918, 20.008], [7.105, 5.054, 23.03], [1.856, 3.641, 22.549], [8.073, 7.493, 19.232], [5.359, 3.638, 22.547], [3.605, 10.304, 23.035], [8.336, 1.728, 17.047], [8.855, 8.889, 22.549], [7.678, 3.535, 17.681], [0.107, 6.495, 24.558], [5.354, 0.917, 22.746], [7.106, 1.246, 24.556], [0.382, 1.842, 16.84], [9.099, 3.901, 20.43], [2.575, 3.395, 17.784], [8.855, 2.392, 24.131], [3.607, 3.687, 24.505], [5.354, 8.368, 18.833], [1.858, 7.64, 24.135], [1.856, 0.919, 22.745], [0.105, 1.247, 24.558], [3.608, 6.493, 24.556], [3.362, 5.076, 20.922], [7.25, 2.73, 14.492], [2.043, 5.778, 18.854], [0.106, 10.306, 23.034], [3.606, 5.054, 23.029], [8.891, 8.94, 20.328], [3.474, 10.398, 20.838], [5.286, 4.223, 20.282], [6.615, 6.962, 17.804], [3.106, 7.921, 20.269], [8.297, 2.34, 19.517], [7.21, 4.663, 20.884], [5.357, 7.641, 24.131], [1.856, 2.392, 24.133], [0.105, 8.937, 24.509], [5.282, 9.749, 20.199], [8.939, 10.082, 18.652], [2.432, 8.512, 17.755], [8.856, 0.916, 22.743], [1.778, 9.569, 20.05], [5.354, 8.889, 22.547], [3.703, 7.077, 18.384], [7.167, 9.946, 20.879], [5.357, 6.166, 22.741], [0.774, 9.94, 16.048], [7.103, 8.938, 24.506], [3.869, 2.745, 19.919], [7.106, 3.688, 24.508], [4.75, 6.806, 16.747], [0.103, 3.688, 24.505], [0.106, 5.056, 23.031], [8.856, 7.641, 24.134], [8.857, 6.168, 22.744], [0.049, 10.258, 20.883], [9.857, 1.381, 18.603], [9.418, 1.382, 14.501], [7.389, 5.354, 16.794], [6.575, 5.124, 14.365], [1.28, 0.34, 18.573], [10.198, 6.813, 17.587], [6.343, 8.82, 14.012], [5.251, 5.847, 19.162], [7.279, 8.397, 16.58], [0.243, 5.125, 20.917], [0.365, 2.694, 19.854], [4.281, 2.094, 17.717], [0.182, 6.739, 12.747], [7.083, 10.389, 17.361], [3.005, 0.761, 16.582], [2.758, 4.57, 15.369], [6.202, 0.519, 15.507], [4.96, 2.877, 15.717]]}, "structure_after_r2SCAN": {"cell_angstrom": [10.5, 10.5, 30.0], "elements": "O O O O O O Si O Si Si Si O O O O O Si Si Si O O O O O O Si Si Si O O O Si O O O O Si O O O O Si O O O O Si Si O O Si Si O O Si O O O O O Si Si Si Si O O O Si O O O Si O O Hf O O Hf Hf Hf O O O Hf O O O O Hf O O O Hf O O Hf O O O O Hf O Hf O O Hf O O O O O O Hf Hf Hf O Hf Hf O O O Hf Hf O Hf O O O Hf O Hf O O O O O O O O Hf Hf O O Hf Ba O Ba O Ba Ba O O O O Lu Ba Lu O Ba O O", "tags": "01000110010010111010110110011101111010000110111101110000110000011010101022221112112112212212212122211122122221112211111112221112121121212122221111111111111111111", "positions_angstrom": [[2.609, 7.785, 8.477], [4.027, 6.147, 13.587], [5.663, 5.964, 8.694], [4.306, 8.141, 6.529], [8.296, 1.01, 6.366], [7.832, 7.005, 12.735], [1.21, 0.736, 16.656], [8.242, 5.737, 7.689], [5.286, 4.387, 8.628], [7.568, 3.474, 10.508], [10.488, 8.053, 6.643], [6.395, 3.799, 7.619], [3.019, 2.821, 11.569], [2.153, 3.563, 5.909], [6.009, 3.698, 9.968], [1.236, 9.806, 9.65], [2.143, 4.213, 11.616], [8.825, 5.439, 6.203], [1.266, 8.161, 9.349], [3.838, 4.085, 7.966], [4.7, 1.158, 10.405], [3.197, 5.412, 11.206], [0.274, 1.742, 6.199], [5.601, 6.44, 11.543], [3.615, 9.176, 14.254], [6.728, 1.001, 6.696], [0.624, 3.317, 6.443], [5.659, 1.977, 14.568], [7.736, 6.859, 10.002], [9.454, 0.052, 10.896], [6.477, 1.127, 8.324], [5.679, 0.278, 9.466], [1.44, 4.405, 13.042], [6.811, 10.154, 10.469], [4.957, 1.747, 13.07], [6.797, 8.0, 7.713], [0.108, 3.385, 9.518], [1.538, 8.068, 6.125], [9.853, 0.628, 8.393], [2.889, 5.972, 6.454], [6.051, 10.086, 6.272], [2.864, 9.229, 12.785], [0.594, 1.928, 10.092], [4.785, 4.361, 5.549], [3.632, 8.114, 11.851], [0.936, 4.35, 10.512], [3.932, 1.51, 11.804], [0.088, 0.416, 9.789], [9.567, 6.902, 5.905], [8.962, 3.573, 9.628], [7.939, 0.416, 11.377], [7.216, 6.318, 11.434], [9.976, 4.324, 5.873], [4.895, 9.647, 8.594], [7.15, 6.618, 8.506], [6.222, 2.207, 5.712], [3.024, 0.208, 12.14], [1.078, 7.393, 10.688], [7.487, 4.775, 5.44], [0.604, 3.731, 7.998], [3.409, 4.463, 6.432], [5.507, 8.925, 7.275], [6.265, 3.812, 5.998], [4.032, 6.525, 12.036], [1.366, 8.92, 13.293], [0.049, 7.833, 8.295], [7.68, 2.044, 11.257], [2.859, 7.511, 6.894], [7.662, 4.718, 11.593], [9.984, 9.557, 6.294], [7.841, 0.01, 12.912], [9.77, 0.587, 6.787], [8.564, 3.771, 22.238], [1.571, 9.022, 22.245], [6.814, 10.435, 22.723], [3.314, 1.376, 24.252], [1.098, 6.982, 15.342], [1.87, 3.768, 19.378], [1.453, 6.65, 20.365], [5.066, 2.523, 23.826], [5.696, 3.481, 18.252], [5.262, 0.599, 18.461], [3.32, 9.067, 24.203], [1.961, 8.722, 15.366], [8.881, 4.634, 18.215], [1.567, 6.3, 22.435], [6.817, 6.626, 24.248], [0.101, 8.022, 19.731], [6.816, 5.185, 22.722], [1.567, 3.772, 22.241], [7.797, 7.541, 18.988], [5.069, 3.769, 22.239], [3.316, 10.435, 22.727], [8.094, 1.73, 16.817], [8.566, 9.02, 22.242], [7.409, 3.566, 17.362], [-0.182, 6.626, 24.25], [5.065, 1.048, 22.438], [6.816, 1.377, 24.248], [0.135, 1.958, 16.598], [8.821, 3.999, 20.113], [2.301, 3.436, 17.541], [8.565, 2.523, 23.823], [3.318, 3.818, 24.197], [5.096, 8.486, 18.481], [1.568, 7.771, 23.828], [1.567, 1.05, 22.437], [-0.184, 1.378, 24.25], [3.318, 6.624, 24.248], [3.086, 5.192, 20.629], [7.065, 2.795, 14.425], [1.787, 5.874, 18.544], [-0.184, 10.436, 22.726], [3.317, 5.185, 22.722], [8.611, 9.006, 20.05], [3.188, 10.506, 20.54], [5.02, 4.33, 19.99], [6.362, 7.005, 17.544], [2.849, 8.023, 19.983], [8.016, 2.423, 19.242], [6.935, 4.783, 20.588], [5.067, 7.772, 23.824], [1.566, 2.522, 23.826], [-0.184, 9.068, 24.201], [4.987, 9.802, 19.916], [8.685, 10.115, 18.379], [2.163, 8.615, 17.463], [8.566, 1.047, 22.435], [1.496, 9.666, 19.775], [5.065, 9.02, 22.239], [3.448, 7.196, 18.082], [6.874, 10.014, 20.576], [5.067, 6.297, 22.433], [0.502, 10.073, 15.736], [6.814, 9.068, 24.198], [3.599, 2.84, 19.677], [6.816, 3.819, 24.2], [4.487, 6.825, 16.467], [-0.187, 3.819, 24.197], [-0.184, 5.187, 22.723], [8.567, 7.772, 23.826], [8.567, 6.299, 22.436], [-0.24, 10.382, 20.578], [9.581, 1.442, 18.349], [9.307, 1.536, 14.268], [7.131, 5.418, 16.53], [6.265, 5.152, 14.163], [1.008, 0.412, 18.284], [9.895, 6.93, 17.292], [6.141, 8.865, 13.81], [4.971, 5.97, 18.912], [7.062, 8.421, 16.334], [-0.041, 5.239, 20.605], [0.087, 2.785, 19.582], [4.027, 2.155, 17.483], [0.018, 6.755, 12.657], [6.818, 10.4, 17.135], [2.746, 0.839, 16.308], [2.588, 4.769, 15.253], [5.918, 0.564, 15.334], [4.731, 2.952, 15.515]]}, "run_times": ["melt and quench of 2 cells with the learned potential PET-MAD, 64 runs (161 atoms): 1,954 to 5,116 s each on 4 vCPUs (AMD EPYC, Intel Xeon).", "r²SCAN relaxation, 128 runs (161 atoms): 110 to 1,022 s each on 16 vCPUs (AMD EPYC, Intel Xeon).", "HSE06 single point, 4 runs (161 atoms): 421 to 685 s each on 16 vCPUs (AMD EPYC, Intel Xeon)."]}